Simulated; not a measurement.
{"material": "amorphous C₅₄H₄₆ at 1.783 g/cm³", "nominal_atomic_percent": {"C": 54.0, "H": 46.0}, "how_its_cells_were_made": "Learned potentials (NEPs) cooled 6 melts of about 148 atoms (starting temperature 4000 K) at 8.8 to 35 K/ps, at the stated density. Of several coolings of each, the amorphous one of lowest energy was annealed by the learned potential PET-MAD. The amorphous ones were 6 from NEP89. VASP, in r²SCAN+rVV10 without spin, then relaxed each glass's atoms at 0 K. Springs hindered gas molecules from forming while it was hot. The density is an input. So fast a quench leaves far more dangling bonds than a real film has, and the composition may really crystallise or unmix.", "remarks": ["Some of these results are doubtful; see the notes after them."], "cell": "Number 6 of 6. One cell's values scatter about the glass's.", "atoms_in_the_cell": {"C": 80, "H": 68}, "structure": {"method": "A learned potential's quench, last relaxed in r²SCAN+rVV10 by our DFT code.", "cubic_cell_side_angstrom": 9.86, "positions_angstrom": {"C": [[0.88, 7.74, 6.44], [0.79, 5.22, 8.1], [8.42, 8.37, 0.03], [3.16, 8.93, 0.63], [5.39, 3.18, 2.38], [4.27, 0.2, 5.22], [9.52, 3.66, 4.93], [6.26, 1.06, 8.32], [8.36, 6.33, 3.88], [4.04, 5.3, 7.59], [4.08, 4.0, 2.38], [5.94, 8.06, 2.73], [3.93, 4.98, 9.09], [5.55, 8.35, 4.0], [7.43, 6.42, 6.81], [6.1, 7.95, 5.29], [1.01, 6.65, 2.27], [7.49, 2.84, 3.74], [5.43, 1.84, 1.46], [4.13, 5.29, 3.24], [0.79, 2.38, 0.72], [8.07, 9.65, 9.43], [4.45, 9.3, 4.08], [3.09, 1.68, 6.63], [6.65, 3.12, 6.77], [8.92, 0.94, 9.6], [9.62, 1.39, 0.81], [9.81, 6.81, 1.34], [9.39, 4.34, 0.9], [0.2, 8.78, 5.61], [5.37, 2.88, 6.15], [9.11, 5.7, 0.76], [1.7, 5.53, 2.68], [6.58, 3.39, 8.2], [1.8, 2.26, 9.64], [1.14, 6.44, 8.51], [6.51, 2.52, 0.62], [3.95, 9.05, 1.71], [8.2, 5.98, 9.61], [6.73, 8.63, 7.6], [3.73, 8.72, 9.13], [4.36, 2.28, 7.09], [9.28, 1.14, 4.84], [2.62, 6.91, 4.61], [5.22, 0.12, 6.28], [3.52, 9.45, 3.03], [7.27, 7.42, 7.9], [5.43, 9.0, 1.66], [7.91, 7.24, 9.16], [2.21, 1.05, 7.48], [9.37, 0.23, 6.09], [7.87, 2.8, 6.3], [1.79, 1.17, 8.78], [6.48, 2.34, 9.02], [8.69, 0.22, 3.78], [2.74, 5.66, 3.76], [8.41, 2.54, 4.95], [6.01, 2.94, 3.73], [6.33, 3.86, 1.34], [1.65, 4.2, 2.19], [2.34, 0.26, 3.25], [0.65, 3.67, 1.39], [2.76, 3.29, 2.62], [0.83, 1.74, 4.51], [3.12, 0.99, 5.37], [5.15, 2.89, 4.78], [5.27, 1.08, 7.28], [6.99, 9.75, 8.49], [7.1, 5.77, 4.46], [6.04, 8.84, 6.34], [6.52, 6.56, 5.6], [0.88, 2.96, 5.42], [2.07, 0.91, 4.45], [6.0, 0.54, 2.03], [3.99, 7.3, 8.81], [4.31, 6.26, 9.83], [1.53, 6.64, 5.64], [3.89, 6.78, 7.59], [0.78, 7.64, 7.77], [9.4, 8.09, 1.0]], "H": [[7.38, 5.39, 7.16], [8.3, 0.73, 2.93], [7.85, 5.13, 9.05], [1.79, 3.54, 5.36], [5.57, 6.05, 5.84], [2.5, 4.85, 4.45], [4.48, 1.7, 0.94], [1.93, 5.91, 6.32], [0.01, 0.72, 6.91], [7.04, 0.47, 1.71], [8.7, 5.67, 3.08], [3.58, 7.09, 5.08], [2.64, 3.05, 3.67], [9.4, 1.02, 1.79], [3.68, 7.4, 6.74], [6.68, 7.33, 2.44], [9.41, 9.37, 3.41], [0.21, 5.08, 7.2], [2.08, 8.99, 0.73], [0.71, 2.13, 3.49], [8.48, 6.54, 6.49], [7.46, 2.12, 0.96], [0.77, 2.68, 6.47], [6.49, 4.4, 8.58], [4.1, 2.9, 4.52], [2.5, 3.06, 9.51], [7.24, 4.3, 1.72], [4.5, 4.1, 9.37], [0.89, 9.03, 4.82], [0.04, 8.92, 1.48], [3.27, 4.78, 7.01], [1.78, 0.18, 7.02], [6.02, 0.62, 3.11], [4.99, 4.98, 7.18], [3.74, 6.4, 0.88], [9.15, 6.38, 4.61], [6.37, 5.65, 3.66], [4.25, 2.81, 8.03], [7.77, 2.2, 2.91], [1.63, 6.57, 9.46], [0.35, 8.47, 8.32], [2.89, 4.79, 9.32], [9.21, 4.51, 5.53], [3.99, 4.33, 1.36], [1.32, 7.58, 2.72], [9.28, 8.21, 5.11], [8.36, 0.01, 6.42], [7.85, 9.52, 4.21], [1.64, 0.38, 2.42], [4.57, 6.12, 2.69], [5.82, 4.62, 0.78], [0.75, 6.1, 5.1], [1.01, 4.33, 8.66], [8.23, 7.32, 3.46], [5.8, 8.7, 0.69], [2.44, 7.8, 4.02], [9.01, 1.53, 8.69], [8.66, 2.87, 7.05], [5.37, 6.33, 0.25], [4.72, 5.13, 4.13], [9.69, 4.01, 3.91], [7.83, 3.8, 3.35], [3.07, 9.09, 8.37], [4.65, 9.3, 9.05], [7.27, 4.79, 4.86], [8.75, 3.71, 0.3], [2.73, 2.35, 2.08], [1.17, 0.34, 9.1]]}}, "density": {"method": "It's an input.", "g_per_cm3": 1.78}, "pressure": {"method": "The static pressure at that density, in r²SCAN+rVV10 by our DFT code.", "known_error": "It was within 1.5 GPa of VASP's in 19 films. It depends on the quench, and isn't a prediction of a deposited film's stress.", "gpa": 8.1}, "thermal_conductivity": {"method": "Calculated by the harmonic theory of Allen and Feldman, in r²SCAN+rVV10 without spin, by our plane-wave PAW DFT code. That relaxed the cell's atoms again at its volume, to 0.003 eV/Å, and found its force constants by perturbation theory, at 500 eV and the k-point (¼, ¼, ¼). They were interpolated to 4×4×4 wavevectors. The long-ranged forces of the Born charges are left out in this cell, where the filled and empty levels at that k-point, which may be a defect's, lie within 0.5 eV, and the levels there are smeared by 0.05 eV. A mode's diffusivity sums its couplings to the others by the heat flux, and we gave that sum's delta function a Gaussian's standard deviation of 2.5 meV, which is four spacings of the lower half of the modes. The modes have Bose–Einstein statistics, and the structure is frozen at every temperature. Anharmonicity, the long free paths of sound waves, any electrons' heat and a film's interfaces are left out.", "known_error": "It failed its check, and can read far too low. For 17 films of silicon nitride, silicon and carbon at room temperature, it gave a median 0.7 of the measured value, and 0.4 to 1.0 for eight in ten. It told them apart no better than one constant does. Hydrogenated silicon came out at a third of the measured value, and a bulk diamond-like carbon at under a tenth. Three carbon films read 0.8 to 1.5 at room temperature, and 0.4 to 0.9 at 100 K.", "at_300_k_w_per_m_k": 0.993, "along_x_y_and_z_at_300_k_w_per_m_k": [0.997, 0.888, 1.09], "by_temperature_w_per_m_k": {"100 K": 0.385, "150 K": 0.591, "200 K": 0.755, "250 K": 0.886, "300 K": 0.993, "400 K": 1.15, "500 K": 1.26, "600 K": 1.34}}, "notes_on_the_results": {"remarks": ["The cells together hold free molecules, which a real film might lose: 1 C2H6."]}, "run_times": ["r²SCAN+rVV10 relaxation, perturbation theory and Allen–Feldman sums in our DFT code (148 atoms): 623 s on 16 vCPUs (AMD EPYC)."]}